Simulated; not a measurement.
{"formula": "InTiTaO6", "space_group": "P-31c", "property": "effective masses", "method": {"name": "r²SCAN without spin–orbit coupling or phonons, as the bare bands' conductivity masses, averaged over each edge's carriers at 300 K", "program": "The DFT code and BoltzTraP2 26.3.1", "known_error": "In our tests against HSE06 with spin–orbit coupling, r²SCAN's mean masses were 8% off for the electrons of 12 semiconductors and 13% off for the holes of nine, which were mostly too light."}, "notes": ["A carrier's mass is the harmonic mean over directions.", "The distance to the next band is the least at one k-point, among the states within 0.1 eV of the edge.", "Coordinates of k are in the reciprocal axes of the conventional cell.", "The remaining notes are on the crystal's structure and ground state.", "In a wide-gap oxide of Ti, V, Nb, Ta, Mo or W, the gap in r²SCAN is typically 0 to 15% below the measured edge of absorption, by our tests."], "structure": {"cell": {"a": 5.138, "c": 9.156}, "sites": [["In", "2b", 0, 0, 0], ["Ti", "2c", "1/3", "2/3", 0.25], ["Ta", "2d", "2/3", "1/3", 0.25], ["O", "12i", 0.0032, 0.3544, 0.135]], "relaxed_in": "r²SCAN", "starting_structure": "a calculated one from the Alexandria database"}, "values": {"electron_mass_mₑ": 1.1, "electron_masses_by_direction_mₑ": {"in the ab plane": 1.1, "along c": 1.2}, "electron_density_of_states_mass_mₑ": 1.7, "effective_density_of_conduction_states_at_300_K_per_cm3": 5.6e+19, "conduction_bottom_at": "near k = (0.33, 0.33, 0.48)", "distance_to_the_next_conduction_band_eV": 0.37, "hole_mass_mₑ": 2.0, "hole_masses_by_direction_mₑ": {"in the ab plane": 4.9, "along c": 0.94}, "hole_density_of_states_mass_mₑ": 7.9, "effective_density_of_valence_states_at_300_K_per_cm3": 5.6e+20, "valence_top_at": "near k = (0.17, 0.08, 0)", "distance_to_the_next_valence_band_eV": 0.0}, "ground_state": {"method": "r²SCAN", "program": "dft", "energy_above_hull_meV_per_atom": 41, "magnetic_order": "none"}, "run_times": {"this_property": ["r²SCAN single point with band energies, 2 runs (18 atoms, 48 k-points): 7 s (bands at 2 k-points) and 11 s (bands at 40 k-points) on 4 vCPUs (AMD EPYC).", "r²SCAN single point with band energies, 4 runs (18 atoms, 48 k-points): from 15 s (bands at 264 k-points) to 21 s (bands at 251 k-points) on 16 vCPUs (AMD EPYC), summing to 76 s.", "BoltzTraP2, band interpolation and Boltzmann transport (18 atoms, 10 bands, 515 irreducible k-points): 12 s on 4 vCPUs (AMD EPYC).", "Together these used 22 vCPU-minutes."]}}